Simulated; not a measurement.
{"formula": "Li2Hf(OH)6", "space_group": "R-3", "property": "relaxed structure and formation energy", "method": {"name": "r²SCAN+rVV10", "program": "dft", "known_error": "On layered crystals in our tests, it missed measured formation enthalpies by 0.08 eV per atom and volumes by 1.9% on average. Its competing phases and elements may have used any of our builds. Put on one zero, their energies agreed within 0.13 meV per atom in nine of ten, but about one magnetic run in fifty ended in another state."}, "notes": ["The values with spin–orbit coupling rest on a further run, with no atom moved. All the others leave it out.", "The hull is built from a list of measured and predicted phases of these elements, in the same method. Most of those were relaxed by a learned potential and then loosely by DFT, which in a few left the potential's cell as it was.", "In our tests the cohesive energies of 22 transition metals missed by 0.4 eV per atom on average, and a compound carries its elements' errors in proportion.", "The formation energy leaves out zero-point energy, which matters with so much hydrogen.", "The formation energy is relative to bcc Li, hcp Hf, O₂ molecules and H₂ molecules.", "Our list of phases has no other structure of this formula, so none was compared.", "The gap in r²SCAN+rVV10 is typically 20 to 30% too narrow, by our tests."], "structure": {"cell": {"a": 5.451, "c": 13.864}, "sites": [["Li", "6c", 0, 0, 0.346], ["Hf", "3a", 0, 0, 0], ["O", "18f", 0.0114, 0.3236, 0.0802], ["H", "18f", -0.0369, 0.2606, 0.8086]], "relaxed_in": "r²SCAN+rVV10", "before_relaxation": {"source": "a calculated one from the Open Quantum Materials Database", "space_group": "R-3", "cell": {"a": 5.469, "c": 13.747}, "sites": [["Li", "6c", 0, 0, 0.3327], ["Hf", "3a", 0, 0, 0], ["O", "18f", 0.0039, 0.3233, 0.0806], ["H", "18f", 0.0134, 0.3722, 0.8176]]}}, "values": {"formation_energy_eV_per_atom": -1.837, "energy_above_hull_meV_per_atom": 47, "cohesive_energy_eV_per_atom": 4.57, "band_gap_eV": 6.07, "gap_is_direct": true, "least_direct_gap_eV": 6.07, "density_g_per_cm3": 4.11, "volume_Å3_per_atom": 7.93, "magnetic_order": "none", "formation_energy_with_spin_orbit_eV_per_atom": -1.836, "band_gap_with_spin_orbit_eV": 6.06, "least_direct_gap_with_spin_orbit_eV": 6.06, "dimensions_of_bonding": 2, "is_polar": false, "nearest_neighbours_Å": {"O–H": 0.96, "Li–O": 2.04, "Hf–O": 2.06}, "neighbours": {"Li": "6 O (3 at 2.04 and 3 at 2.30 Å) [LiO₆ octahedron, uneven bonds, angles 81 to 101°]", "Hf": "6 O at 2.06 Å [HfO₆ octahedron, angles 86 to 94°]", "O": "1 H at 0.96 Å, 2 Li at 2.04 and 2.30 Å and 1 Hf at 2.06 Å", "H": "1 O at 0.96 Å, facing 1 O at 2.11 Å (O–H···O 155°)"}, "shortest_distances_of_other_pairs_Å": {"Li–Hf": 3.15, "Li–Li": 3.17}, "lowest_mixture_of_other_formulas": [{"formula": "LiOH·H2O", "space_group": "C2/m", "share_of_atoms": 0.8, "formation_energy_eV_per_atom": -1.388, "structure_is_from": "the Materials Project"}, {"formula": "HfO2", "space_group": "P2_1/c", "share_of_atoms": 0.2, "formation_energy_eV_per_atom": -3.864, "structure_is_from": "the Materials Project"}], "energy_above_that_mixture_meV_per_atom": 47}, "notes_on_the_results": {"notes": ["DFT reaches this structure both by itself and after a learned potential has taken the relaxation's first steps. No distortion of lower symmetry was looked for, except any that an order of spins or orbitals brings, so the crystal may be unstable against one.", "Through its 6 O, Li shares edges with 3 Li and 3 Hf. Through its 6 O, Hf shares edges with 6 Li.", "The strongest bonds, judged by their lengths, form layers, and the shortest contact between those is H–H at 1.97 Å. Between atoms other than H it is O–O at 3.01 Å.", "No moments survive from a start with parallel spins.", "The band gap is direct, at Γ."]}, "run_times": {"relaxation_and_ground_state": ["The learned potential PET-MAD, first guess at the structure, which DFT may not use (15 atoms): 20 s on 4 vCPUs (Intel Xeon).", "r²SCAN+rVV10 single point, 3 runs (15 atoms): from 9 s (4×4×4 k-mesh) to 22 s (4×4×4 k-mesh, spin-polarised) on 4 vCPUs (Intel Xeon), summing to 43 s.", "r²SCAN+rVV10 relaxation, 3 runs (15 atoms, 4×4×4 k-mesh): from 12 s (5 steps) to 31 s (9 steps) on 4 vCPUs (Intel Xeon), summing to 68 s.", "r²SCAN+rVV10 relaxation (15 atoms, 7×7×7 k-mesh, 2 steps): 8 s on 16 vCPUs (Intel Xeon).", "r²SCAN+rVV10 single point with band energies (15 atoms, 98 k-points, bands at 88 k-points): 2 s on 16 vCPUs (AMD EPYC).", "r²SCAN+rVV10 single point with band energies (15 atoms, 98 k-points, bands at 3 k-points): 9 s on 4 vCPUs (Intel Xeon).", "r²SCAN+rVV10+SOC single point with band energies (15 atoms, 4×4×4 k-mesh, bands at 9 k-points): 9 s on 16 vCPUs (Intel Xeon).", "Together these used 14 vCPU-minutes."]}}